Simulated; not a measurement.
{"material": "amorphous Al₂Mg₂O₅ on GaN", "family": "amorphous insulators on GaN and silicon carbide", "design": {"channel": "GaN", "host": "Mg", "guest": "Al", "share": 0.5, "nitrogen": 0}, "what": "one periodic stack of amorphous Al₂Mg₂O₅ and GaN(0001), with two interfaces", "formula": "Al30Ga120Mg30H18N120O84", "method": "Quenched from the melt with the learned potential PET-MAD, and partly relaxed in r²SCAN with the channel's inner planes held. The barriers use this stack's line-up, HSE06 edges for the channel, and dielectric-dependent PBE0 edges for the vibrating glass. The channel is two mirrored halves, whose backs are capped with hydrogen and face each other across a gap.", "check_against_measurements": {"summary": "Barriers for holes were compared with 18 photoemission values from three groups, mostly of simple oxides on GaN. A change of insulator within one group's values was 0.63 eV off, against 1.03 eV for predicting no change, but among the metal oxides alone it was hardly better than predicting no change. Barriers for electrons failed the same check (1.6 eV off, no better than no change), and oxynitrides, the interface's own dipole and the other properties are unchecked.", "properties": {"barrier for holes": {"bar": "missed, with an error in a change of 0.63 eV, where 0.5 was allowed and predicting no change gives 1.03", "least_change_taken_as_resolved": "0.65 eV"}}, "failed": {"barrier for electrons": "an error in a change of 1.63 eV, against a bar of 0.50 and 1.60 for predicting no change"}}, "known_limit": "Against 12 measured cases on GaN and SiC, ten of this method's conduction edges were within about 0.8 eV, as often high as low. MgO's was about 3 eV too low, and that of an oxide of Al and Ti 1.5 eV too high. So a change in the barrier for electrons between insulators was no better than predicting none.", "caveats": ["By our own rule, a cell is partly crystallised if its cations' strongest Bragg peak is over half a perfect crystal's. Glassy ones have 0.15 to 0.4 of it, and some lie between.", "The hybrid's gaps of these glasses can miss those of real films by about 2 eV either way. Silica's is 9.9 eV against a measured 8.9 (Afanas'ev and Stesmans, 2000), and MgO's barriers on GaN are 2.3 eV for holes and 0.1 for electrons, against a measured 1.2 and 2.8 (Supardan and colleagues, 2019)."], "against_photoemission": "This very pair wasn't compared. In the check's Al₂O₃ on GaN, the insulator's conduction edge over the channel's valence edge is 0.13 eV above the median of 3 series of measurements (whose values span 0.8 eV), and the barrier for holes is within 0.1 eV of the median of 2 series of measurements (whose values span 0.8 eV). In the check's Al₀.₆₄Ti₀.₃₆O₁.₆₈ on GaN, the insulator's conduction edge over the channel's valence edge is 1.55 eV above one group's measured value, and the barrier for holes is 0.66 eV above one group's measured value. In the check's MgO on GaN, the insulator's conduction edge over the channel's valence edge is 2.91 eV below one group's measured value, and the barrier for holes is 1.12 eV above one group's measured value. This design may miss by another amount.", "quench_ps": 13.8, "partly_crystallised": false, "strongest_bragg_peak_of_the_cations": 0.379, "barriers_ev": {"electrons": 1.681, "holes": 1.756}, "r2scan_gap_at_one_k_point_ev": 2.008, "largest_force_left_ev_angstrom": 0.118, "structure_from_learned_potential": {"lattice_angstrom": [[9.567, 5.524, 0.0], [-9.567, 5.524, 0.0], [0.0, 0.0, 46.118]], "sites_fractional": [["Ga", 0.9963, 0.497, 0.6091], ["Ga", 0.1624, 0.828, 0.6081], ["Ga", 0.9978, 0.9958, 0.6077], ["Ga", 0.1651, 0.3315, 0.6094], ["Ga", 0.3341, 0.6664, 0.6086], ["Ga", 0.3337, 0.166, 0.6104], ["Ga", 0.498, 0.4964, 0.6065], ["Ga", 0.6668, 0.8298, 0.6048], ["Ga", 0.4994, 0.9951, 0.6084], ["Ga", 0.6645, 0.3323, 0.6089], ["Ga", 0.8329, 0.6669, 0.6066], ["Ga", 0.8355, 0.1625, 0.6087], ["N", 0.1655, 0.6634, 0.5948], ["N", 0.332, 0.9975, 0.5958], ["N", 0.166, 0.1641, 0.5955], ["N", 0.3306, 0.4981, 0.5946], ["N", 0.4993, 0.8307, 0.5938], ["N", 0.497, 0.3287, 0.5942], ["N", 0.6648, 0.6624, 0.5928], ["N", 0.8342, 0.9982, 0.5935], ["N", 0.6674, 0.164, 0.5956], ["N", 0.8313, 0.4984, 0.5944], ["N", 0.0004, 0.8325, 0.5936], ["N", 0.9986, 0.331, 0.595], ["Ga", 0.1664, 0.666, 0.5523], ["Ga", 0.3331, 0.0001, 0.5527], ["Ga", 0.1672, 0.1667, 0.5527], ["Ga", 0.3326, 0.4997, 0.5522], ["Ga", 0.4992, 0.833, 0.5516], ["Ga", 0.4995, 0.3322, 0.5521], ["Ga", 0.6665, 0.6657, 0.551], ["Ga", 0.8341, 0.0006, 0.5514], ["Ga", 0.667, 0.1665, 0.5526], ["Ga", 0.8331, 0.4995, 0.5521], ["Ga", 0.0003, 0.8334, 0.5515], ["Ga", 0.0001, 0.3332, 0.5525], ["N", 0.0, 0.5, 0.5382], ["N", 0.1667, 0.8333, 0.5382], ["N", 0.0, 0.0, 0.5382], ["N", 0.1667, 0.3333, 0.5382], ["N", 0.3333, 0.6667, 0.5382], ["N", 0.3333, 0.1667, 0.5382], ["N", 0.5, 0.5, 0.5382], ["N", 0.6667, 0.8333, 0.5382], ["N", 0.5, 0.0, 0.5382], ["N", 0.6667, 0.3333, 0.5382], ["N", 0.8333, 0.6667, 0.5382], ["N", 0.8333, 0.1667, 0.5382], ["Ga", 0.0, 0.5, 0.4958], ["Ga", 0.1667, 0.8333, 0.4958], ["Ga", 0.0, 0.0, 0.4958], ["Ga", 0.1667, 0.3333, 0.4958], ["Ga", 0.3333, 0.6667, 0.4958], ["Ga", 0.3333, 0.1667, 0.4958], ["Ga", 0.5, 0.5, 0.4958], ["Ga", 0.6667, 0.8333, 0.4958], ["Ga", 0.5, 0.0, 0.4958], ["Ga", 0.6667, 0.3333, 0.4958], ["Ga", 0.8333, 0.6667, 0.4958], ["Ga", 0.8333, 0.1667, 0.4958], ["N", 0.1667, 0.6667, 0.4819], ["N", 0.3333, 1.0, 0.4819], ["N", 0.1667, 0.1667, 0.4819], ["N", 0.3333, 0.5, 0.4819], ["N", 0.5, 0.8333, 0.4819], ["N", 0.5, 0.3333, 0.4819], ["N", 0.6667, 0.6667, 0.4819], ["N", 0.8333, 1.0, 0.4819], ["N", 0.6667, 0.1667, 0.4819], ["N", 0.8333, 0.5, 0.4819], ["N", 0.0, 0.8333, 0.4819], ["N", 1.0, 0.3333, 0.4819], ["Ga", 0.1667, 0.6667, 0.4394], ["Ga", 0.3333, 1.0, 0.4394], ["Ga", 0.1667, 0.1667, 0.4394], ["Ga", 0.3333, 0.5, 0.4394], ["Ga", 0.5, 0.8333, 0.4394], ["Ga", 0.5, 0.3333, 0.4394], ["Ga", 0.6667, 0.6667, 0.4394], ["Ga", 0.8333, 1.0, 0.4394], ["Ga", 0.6667, 0.1667, 0.4394], ["Ga", 0.8333, 0.5, 0.4394], ["Ga", 0.0, 0.8333, 0.4394], ["Ga", 1.0, 0.3333, 0.4394], ["N", 0.0, 0.5, 0.4256], ["N", 0.1667, 0.8333, 0.4256], ["N", 0.0, 0.0, 0.4256], ["N", 0.1667, 0.3333, 0.4256], ["N", 0.3333, 0.6667, 0.4256], ["N", 0.3333, 0.1667, 0.4256], ["N", 0.5, 0.5, 0.4256], ["N", 0.6667, 0.8333, 0.4256], ["N", 0.5, 0.0, 0.4256], ["N", 0.6667, 0.3333, 0.4256], ["N", 0.8333, 0.6667, 0.4256], ["N", 0.8333, 0.1667, 0.4256], ["Ga", 0.0, 0.5, 0.3831], ["Ga", 0.1667, 0.8333, 0.3831], ["Ga", 0.0, 0.0, 0.3831], ["Ga", 0.1667, 0.3333, 0.3831], ["Ga", 0.3333, 0.6667, 0.3831], ["Ga", 0.3333, 0.1667, 0.3831], ["Ga", 0.5, 0.5, 0.3831], ["Ga", 0.6667, 0.8333, 0.3831], ["Ga", 0.5, 0.0, 0.3831], ["Ga", 0.6667, 0.3333, 0.3831], ["Ga", 0.8333, 0.6667, 0.3831], ["Ga", 0.8333, 0.1667, 0.3831], ["N", 0.1667, 0.6667, 0.3692], ["N", 0.3333, 1.0, 0.3692], ["N", 0.1667, 0.1667, 0.3692], ["N", 0.3333, 0.5, 0.3692], ["N", 0.5, 0.8333, 0.3692], ["N", 0.5, 0.3333, 0.3692], ["N", 0.6667, 0.6667, 0.3692], ["N", 0.8333, 1.0, 0.3692], ["N", 0.6667, 0.1667, 0.3692], ["N", 0.8333, 0.5, 0.3692], ["N", 0.0, 0.8333, 0.3692], ["N", 1.0, 0.3333, 0.3692], ["H", 0.3333, 1.0, 0.3471], ["H", 0.1667, 0.1667, 0.3471], ["H", 0.3333, 0.5, 0.3471], ["H", 0.5, 0.8333, 0.3471], ["H", 0.6667, 0.6667, 0.3471], ["H", 0.6667, 0.1667, 0.3471], ["H", 0.8333, 0.5, 0.3471], ["H", 0.0, 0.8333, 0.3471], ["H", 1.0, 0.3333, 0.3471], ["Ga", 0.0012, 0.4966, 0.9987], ["Ga", 0.1698, 0.8366, 0.0035], ["Ga", 0.0035, 0.0025, 0.0023], ["Ga", 0.1678, 0.3353, 0.9997], ["Ga", 0.3363, 0.6706, 0.0007], ["Ga", 0.335, 0.1719, 0.9971], ["Ga", 0.5005, 0.5035, 0.9979], ["Ga", 0.6677, 0.8344, 0.0012], ["Ga", 0.5037, 0.0053, 0.001], ["Ga", 0.668, 0.3391, 0.0002], ["Ga", 0.8363, 0.6668, 0.0011], ["Ga", 0.8347, 0.1717, 0.001], ["N", 0.1661, 0.6649, 0.0133], ["N", 0.3361, 0.0063, 0.0141], ["N", 0.1692, 0.1692, 0.014], ["N", 0.3348, 0.5032, 0.0134], ["N", 0.5022, 0.8373, 0.0149], ["N", 0.5009, 0.3379, 0.0129], ["N", 0.6696, 0.667, 0.0137], ["N", 0.835, 0.0026, 0.0139], ["N", 0.6676, 0.1721, 0.0141], ["N", 0.8376, 0.5014, 0.0139], ["N", 0.0008, 0.8339, 0.0149], ["N", 0.0017, 0.3355, 0.0146], ["Ga", 0.1663, 0.6652, 0.0564], ["Ga", 0.3345, 0.0024, 0.0564], ["Ga", 0.1681, 0.1676, 0.0562], ["Ga", 0.3338, 0.5001, 0.0559], ["Ga", 0.5002, 0.8339, 0.0568], ["Ga", 0.4997, 0.3339, 0.0555], ["Ga", 0.6665, 0.6659, 0.0562], ["Ga", 0.8334, 0.0004, 0.0565], ["Ga", 0.6668, 0.1676, 0.0565], ["Ga", 0.8342, 0.4997, 0.0563], ["Ga", 0.9996, 0.8332, 0.0572], ["Ga", 0.0007, 0.3339, 0.0565], ["N", 0.0, 0.5, 0.0702], ["N", 0.1667, 0.8333, 0.0702], ["N", 0.0, 0.0, 0.0702], ["N", 0.1667, 0.3333, 0.0702], ["N", 0.3333, 0.6667, 0.0702], ["N", 0.3333, 0.1667, 0.0702], ["N", 0.5, 0.5, 0.0702], ["N", 0.6667, 0.8333, 0.0702], ["N", 0.5, 0.0, 0.0702], ["N", 0.6667, 0.3333, 0.0702], ["N", 0.8333, 0.6667, 0.0702], ["N", 0.8333, 0.1667, 0.0702], ["Ga", 0.0, 0.5, 0.1126], ["Ga", 0.1667, 0.8333, 0.1126], ["Ga", 0.0, 0.0, 0.1126], ["Ga", 0.1667, 0.3333, 0.1126], ["Ga", 0.3333, 0.6667, 0.1126], ["Ga", 0.3333, 0.1667, 0.1126], ["Ga", 0.5, 0.5, 0.1126], ["Ga", 0.6667, 0.8333, 0.1126], ["Ga", 0.5, 0.0, 0.1126], ["Ga", 0.6667, 0.3333, 0.1126], ["Ga", 0.8333, 0.6667, 0.1126], ["Ga", 0.8333, 0.1667, 0.1126], ["N", 0.1667, 0.6667, 0.1265], ["N", 0.3333, 1.0, 0.1265], ["N", 0.1667, 0.1667, 0.1265], ["N", 0.3333, 0.5, 0.1265], ["N", 0.5, 0.8333, 0.1265], ["N", 0.5, 0.3333, 0.1265], ["N", 0.6667, 0.6667, 0.1265], ["N", 0.8333, 1.0, 0.1265], ["N", 0.6667, 0.1667, 0.1265], ["N", 0.8333, 0.5, 0.1265], ["N", 0.0, 0.8333, 0.1265], ["N", 1.0, 0.3333, 0.1265], ["Ga", 0.1667, 0.6667, 0.1689], ["Ga", 0.3333, 1.0, 0.1689], ["Ga", 0.1667, 0.1667, 0.1689], ["Ga", 0.3333, 0.5, 0.1689], ["Ga", 0.5, 0.8333, 0.1689], ["Ga", 0.5, 0.3333, 0.1689], ["Ga", 0.6667, 0.6667, 0.1689], ["Ga", 0.8333, 1.0, 0.1689], ["Ga", 0.6667, 0.1667, 0.1689], ["Ga", 0.8333, 0.5, 0.1689], ["Ga", 0.0, 0.8333, 0.1689], ["Ga", 1.0, 0.3333, 0.1689], ["N", 0.0, 0.5, 0.1828], ["N", 0.1667, 0.8333, 0.1828], ["N", 0.0, 0.0, 0.1828], ["N", 0.1667, 0.3333, 0.1828], ["N", 0.3333, 0.6667, 0.1828], ["N", 0.3333, 0.1667, 0.1828], ["N", 0.5, 0.5, 0.1828], ["N", 0.6667, 0.8333, 0.1828], ["N", 0.5, 0.0, 0.1828], ["N", 0.6667, 0.3333, 0.1828], ["N", 0.8333, 0.6667, 0.1828], ["N", 0.8333, 0.1667, 0.1828], ["Ga", 0.0, 0.5, 0.2253], ["Ga", 0.1667, 0.8333, 0.2253], ["Ga", 0.0, 0.0, 0.2253], ["Ga", 0.1667, 0.3333, 0.2253], ["Ga", 0.3333, 0.6667, 0.2253], ["Ga", 0.3333, 0.1667, 0.2253], ["Ga", 0.5, 0.5, 0.2253], ["Ga", 0.6667, 0.8333, 0.2253], ["Ga", 0.5, 0.0, 0.2253], ["Ga", 0.6667, 0.3333, 0.2253], ["Ga", 0.8333, 0.6667, 0.2253], ["Ga", 0.8333, 0.1667, 0.2253], ["N", 0.1667, 0.6667, 0.2391], ["N", 0.3333, 1.0, 0.2391], ["N", 0.1667, 0.1667, 0.2391], ["N", 0.3333, 0.5, 0.2391], ["N", 0.5, 0.8333, 0.2391], ["N", 0.5, 0.3333, 0.2391], ["N", 0.6667, 0.6667, 0.2391], ["N", 0.8333, 1.0, 0.2391], ["N", 0.6667, 0.1667, 0.2391], ["N", 0.8333, 0.5, 0.2391], ["N", 0.0, 0.8333, 0.2391], ["N", 1.0, 0.3333, 0.2391], ["H", 0.3333, 1.0, 0.2613], ["H", 0.1667, 0.1667, 0.2613], ["H", 0.3333, 0.5, 0.2613], ["H", 0.5, 0.8333, 0.2613], ["H", 0.6667, 0.6667, 0.2613], ["H", 0.6667, 0.1667, 0.2613], ["H", 0.8333, 0.5, 0.2613], ["H", 0.0, 0.8333, 0.2613], ["H", 1.0, 0.3333, 0.2613], ["O", 0.1426, 0.3241, 0.9608], ["O", 0.9991, 0.9764, 0.9615], ["Al", 0.2449, 0.3565, 0.8917], ["O", 0.3626, 0.8329, 0.6964], ["O", 0.6471, 0.6333, 0.7379], ["O", 0.3198, 0.564, 0.8047], ["Al", 0.4874, 0.5892, 0.7183], ["O", 0.658, 0.1998, 0.8548], ["O", 0.4299, 0.2524, 0.8536], ["Al", 0.0973, 0.5224, 0.8771], ["O", 0.5003, 0.5309, 0.9584], ["O", 0.9569, 0.6845, 0.6953], ["Mg", 0.3252, 0.4982, 0.6687], ["O", 0.3205, 0.208, 0.7496], ["O", 0.3304, 0.1962, 0.9582], ["O", 0.0786, 0.6726, 0.8829], ["O", 0.9433, 0.8111, 0.7428], ["Mg", 0.8594, 0.2946, 0.8301], ["O", 0.5025, 0.723, 0.9095], ["O", 0.0619, 0.1634, 0.7025], ["Mg", 0.1521, 0.15, 0.6672], ["Al", 0.888, 0.5847, 0.8708], ["O", 0.7839, 0.9597, 0.9056], ["O", 0.6741, 0.0269, 0.8035], ["Mg", 0.3277, 0.0831, 0.7205], ["Al", 0.6282, 0.8517, 0.8875], ["O", 0.8247, 0.5022, 0.907], ["Al", 0.0474, 0.9183, 0.8273], ["O", 0.6472, 0.365, 0.747], ["Mg", 0.6782, 0.0264, 0.8449], ["O", 0.6888, 0.1499, 0.7466], ["O", 0.5321, 0.9307, 0.8747], ["O", 0.5619, 0.2342, 0.9079], ["Mg", 0.8362, 0.0023, 0.9466], ["O", 0.977, 0.4648, 0.9572], ["Al", 0.8091, 0.9693, 0.6662], ["Al", 0.0038, 0.3219, 0.94], ["O", 0.3316, 0.1639, 0.6512], ["Al", 0.6422, 0.5851, 0.7748], ["Mg", 0.0467, 0.1807, 0.8346], ["O", 0.8118, 0.6007, 0.7804], ["O", 0.1997, 0.0911, 0.818], ["Mg", 0.3672, 0.7586, 0.8879], ["O", 0.1652, 0.3281, 0.6495], ["O", 0.5135, 0.5578, 0.8467], ["O", 0.4784, 0.14, 0.7879], ["Mg", 0.9614, 0.9896, 0.7238], ["O", 0.6318, 0.7199, 0.7927], ["Al", 0.5166, 0.426, 0.868], ["Al", 0.9962, 0.8289, 0.6683], ["Mg", 0.8264, 0.4936, 0.6704], ["Mg", 0.1054, 0.8019, 0.725], ["O", 0.269, 0.6046, 0.8622], ["O", 0.1571, 0.9643, 0.6945], ["O", 0.8978, 0.7364, 0.8538], ["O", 0.8813, 0.1572, 0.8569], ["O", 0.9829, 0.9813, 0.649], ["Al", 0.8739, 0.1437, 0.8943], ["Al", 0.0894, 0.4927, 0.7313], ["O", 0.3032, 0.8543, 0.9127], ["O", 0.659, 0.3283, 0.6485], ["O", 0.6767, 0.8235, 0.645], ["Mg", 0.6706, 0.9753, 0.7302], ["O", 0.84, 0.14, 0.6496], ["Mg", 0.4562, 0.7067, 0.7798], ["Mg", 0.2202, 0.2952, 0.7267], ["Al", 0.9448, 0.7784, 0.7803], ["O", 0.383, 0.4189, 0.703], ["O", 0.8974, 0.8753, 0.8044], ["O", 0.1252, 0.4223, 0.9046], ["O", 0.4307, 0.4325, 0.8998], ["Mg", 0.5083, 0.3449, 0.6727], ["Mg", 0.7076, 0.7064, 0.8331], ["O", 0.683, 0.3626, 0.9595], ["O", 0.5284, 0.6882, 0.6863], ["O", 0.9911, 0.2655, 0.8032], ["Mg", 0.7688, 0.9278, 0.7884], ["O", 0.8324, 0.6885, 0.6465], ["Mg", 0.5906, 0.2933, 0.8258], ["Mg", 0.9924, 0.3282, 0.672], ["Mg", 0.9089, 0.2286, 0.7615], ["Mg", 0.1546, 0.1601, 0.9387], ["O", 0.6916, 0.4561, 0.8619], ["O", 0.4926, 0.0086, 0.9605], ["Al", 0.6737, 0.2618, 0.7206], ["O", 0.1762, 0.8418, 0.9627], ["Mg", 0.4711, 0.0853, 0.8769], ["O", 0.1628, 0.6691, 0.7398], ["Mg", 0.3231, 0.9799, 0.6668], ["O", 0.1434, 0.8178, 0.6489], ["O", 0.512, 0.1817, 0.7002], ["O", 0.9228, 0.4223, 0.7501], ["O", 0.4995, 0.8919, 0.7596], ["O", 0.9923, 0.1697, 0.9217], ["Al", 0.493, 0.8287, 0.672], ["O", 0.0995, 0.8331, 0.7995], ["O", 0.5067, 0.5059, 0.6465], ["O", 0.1217, 0.3669, 0.7491], ["O", 0.7153, 0.8521, 0.8563], ["O", 0.7569, 0.3388, 0.802], ["Al", 0.4828, 0.2836, 0.7671], ["O", 0.8025, 0.3125, 0.6938], ["Al", 0.3383, 0.8578, 0.949], ["O", 0.2183, 0.1869, 0.8967], ["O", 0.364, 0.7126, 0.9604], ["O", 0.8427, 0.0211, 0.7512], ["Al", 0.5811, 0.0625, 0.7775], ["O", 0.3418, 0.6778, 0.6491], ["Mg", 0.6544, 0.1789, 0.9405], ["O", 0.9894, 0.4945, 0.6488], ["Al", 0.1632, 0.8495, 0.8929], ["O", 0.8398, 0.847, 0.6923], ["Al", 0.7229, 0.3245, 0.8861], ["O", 0.8277, 0.1715, 0.9612], ["O", 0.1367, 0.4902, 0.6949], ["Al", 0.3429, 0.5264, 0.84], ["O", 0.8827, 0.6673, 0.9606], ["O", 0.8088, 0.2485, 0.9087], ["Al", 0.2435, 0.1297, 0.8594], ["Al", 0.3428, 0.7977, 0.7355], ["O", 0.0419, 0.0225, 0.8571], ["O", 0.4947, 0.979, 0.6489], ["Al", 0.6553, 0.658, 0.663], ["O", 0.6836, 0.5487, 0.6894], ["Al", 0.8435, 0.5011, 0.9444], ["O", 0.9304, 0.4463, 0.8596], ["Mg", 0.8984, 0.8851, 0.881], ["O", 0.2629, 0.9797, 0.8678], ["O", 0.6647, 0.8306, 0.9612], ["Mg", 0.2653, 0.0121, 0.785], ["Mg", 0.1636, 0.411, 0.7885], ["Al", 0.5088, 0.6873, 0.9461], ["O", 0.2226, 0.349, 0.8523], ["Mg", 0.4795, 0.338, 0.9329], ["Al", 0.805, 0.6888, 0.7138], ["O", 0.0288, 0.8618, 0.9114], ["O", 0.6669, 0.9718, 0.6884], ["Mg", 0.1611, 0.6496, 0.6694], ["O", 0.3976, 0.6502, 0.7397], ["Mg", 0.6659, 0.1563, 0.6667], ["Al", 0.7999, 0.4361, 0.7711], ["O", 0.529, 0.4229, 0.7902], ["O", 0.2865, 0.9306, 0.7461], ["Al", 0.0199, 0.8346, 0.9486]]}, "structure_after_r2scan": {"lattice_angstrom": [[9.567, 5.524, 0.0], [-9.567, 5.524, 0.0], [0.0, 0.0, 46.118]], "sites_fractional": [["Ga", 0.996, 0.4968, 0.6092], ["Ga", 0.162, 0.8279, 0.6082], ["Ga", 0.9975, 0.9956, 0.6078], ["Ga", 0.1648, 0.3311, 0.6096], ["Ga", 0.3337, 0.6661, 0.6087], ["Ga", 0.3334, 0.166, 0.6104], ["Ga", 0.498, 0.4964, 0.6067], ["Ga", 0.6664, 0.8296, 0.6051], ["Ga", 0.499, 0.9948, 0.6085], ["Ga", 0.6641, 0.332, 0.609], ["Ga", 0.8326, 0.6669, 0.6068], ["Ga", 0.835, 0.1621, 0.6089], ["N", 0.1653, 0.6634, 0.5948], ["N", 0.3318, 0.9974, 0.5957], ["N", 0.1656, 0.1639, 0.5954], ["N", 0.3305, 0.498, 0.5946], ["N", 0.4991, 0.8306, 0.5938], ["N", 0.4968, 0.3288, 0.5942], ["N", 0.6647, 0.6626, 0.5928], ["N", 0.8339, 0.9979, 0.5936], ["N", 0.6671, 0.1638, 0.5956], ["N", 0.8311, 0.4985, 0.5944], ["N", 0.0002, 0.8325, 0.5936], ["N", 0.9982, 0.3306, 0.5951], ["Ga", 0.1664, 0.666, 0.5525], ["Ga", 0.3331, 0.0001, 0.5528], ["Ga", 0.1671, 0.1667, 0.5528], ["Ga", 0.3325, 0.4997, 0.5524], ["Ga", 0.4992, 0.833, 0.5518], ["Ga", 0.4995, 0.3322, 0.5522], ["Ga", 0.6665, 0.6657, 0.5512], ["Ga", 0.8341, 0.0006, 0.5516], ["Ga", 0.667, 0.1665, 0.5528], ["Ga", 0.8331, 0.4996, 0.5523], ["Ga", 0.0003, 0.8335, 0.5517], ["Ga", 0.0, 0.3332, 0.5527], ["N", 0.0, 0.5, 0.5382], ["N", 0.1667, 0.8333, 0.5382], ["N", 0.0, 0.0, 0.5382], ["N", 0.1667, 0.3333, 0.5382], ["N", 0.3333, 0.6667, 0.5382], ["N", 0.3333, 0.1667, 0.5382], ["N", 0.5, 0.5, 0.5382], ["N", 0.6667, 0.8333, 0.5382], ["N", 0.5, 0.0, 0.5382], ["N", 0.6667, 0.3333, 0.5382], ["N", 0.8333, 0.6667, 0.5382], ["N", 0.8333, 0.1667, 0.5382], ["Ga", 0.0, 0.5, 0.4958], ["Ga", 0.1667, 0.8333, 0.4958], ["Ga", 0.0, 0.0, 0.4958], ["Ga", 0.1667, 0.3333, 0.4958], ["Ga", 0.3333, 0.6667, 0.4958], ["Ga", 0.3333, 0.1667, 0.4958], ["Ga", 0.5, 0.5, 0.4958], ["Ga", 0.6667, 0.8333, 0.4958], ["Ga", 0.5, 0.0, 0.4958], ["Ga", 0.6667, 0.3333, 0.4958], ["Ga", 0.8333, 0.6667, 0.4958], ["Ga", 0.8333, 0.1667, 0.4958], ["N", 0.1667, 0.6667, 0.4819], ["N", 0.3333, 1.0, 0.4819], ["N", 0.1667, 0.1667, 0.4819], ["N", 0.3333, 0.5, 0.4819], ["N", 0.5, 0.8333, 0.4819], ["N", 0.5, 0.3333, 0.4819], ["N", 0.6667, 0.6667, 0.4819], ["N", 0.8333, 1.0, 0.4819], ["N", 0.6667, 0.1667, 0.4819], ["N", 0.8333, 0.5, 0.4819], ["N", 0.0, 0.8333, 0.4819], ["N", 1.0, 0.3333, 0.4819], ["Ga", 0.1667, 0.6667, 0.4394], ["Ga", 0.3333, 1.0, 0.4394], ["Ga", 0.1667, 0.1667, 0.4394], ["Ga", 0.3333, 0.5, 0.4394], ["Ga", 0.5, 0.8333, 0.4394], ["Ga", 0.5, 0.3333, 0.4394], ["Ga", 0.6667, 0.6667, 0.4394], ["Ga", 0.8333, 1.0, 0.4394], ["Ga", 0.6667, 0.1667, 0.4394], ["Ga", 0.8333, 0.5, 0.4394], ["Ga", 0.0, 0.8333, 0.4394], ["Ga", 1.0, 0.3333, 0.4394], ["N", 0.0, 0.5, 0.4256], ["N", 0.1667, 0.8333, 0.4256], ["N", 0.0, 0.0, 0.4256], ["N", 0.1667, 0.3333, 0.4256], ["N", 0.3333, 0.6667, 0.4256], ["N", 0.3333, 0.1667, 0.4256], ["N", 0.5, 0.5, 0.4256], ["N", 0.6667, 0.8333, 0.4256], ["N", 0.5, 0.0, 0.4256], ["N", 0.6667, 0.3333, 0.4256], ["N", 0.8333, 0.6667, 0.4256], ["N", 0.8333, 0.1667, 0.4256], ["Ga", 0.0, 0.5, 0.3831], ["Ga", 0.1667, 0.8333, 0.3831], ["Ga", 0.0, 0.0, 0.3831], ["Ga", 0.1667, 0.3333, 0.3831], ["Ga", 0.3333, 0.6667, 0.3831], ["Ga", 0.3333, 0.1667, 0.3831], ["Ga", 0.5, 0.5, 0.3831], ["Ga", 0.6667, 0.8333, 0.3831], ["Ga", 0.5, 0.0, 0.3831], ["Ga", 0.6667, 0.3333, 0.3831], ["Ga", 0.8333, 0.6667, 0.3831], ["Ga", 0.8333, 0.1667, 0.3831], ["N", 0.1667, 0.6667, 0.3692], ["N", 0.3333, 1.0, 0.3692], ["N", 0.1667, 0.1667, 0.3692], ["N", 0.3333, 0.5, 0.3692], ["N", 0.5, 0.8333, 0.3692], ["N", 0.5, 0.3333, 0.3692], ["N", 0.6667, 0.6667, 0.3692], ["N", 0.8333, 1.0, 0.3692], ["N", 0.6667, 0.1667, 0.3692], ["N", 0.8333, 0.5, 0.3692], ["N", 0.0, 0.8333, 0.3692], ["N", 1.0, 0.3333, 0.3692], ["H", 0.3333, 1.0, 0.3471], ["H", 0.1667, 0.1667, 0.3471], ["H", 0.3333, 0.5, 0.3471], ["H", 0.5, 0.8333, 0.3471], ["H", 0.6667, 0.6667, 0.3471], ["H", 0.6667, 0.1667, 0.3471], ["H", 0.8333, 0.5, 0.3471], ["H", 0.0, 0.8333, 0.3471], ["H", 1.0, 0.3333, 0.3471], ["Ga", 0.0009, 0.4964, 0.9985], ["Ga", 0.1696, 0.8365, 0.0033], ["Ga", 0.0034, 0.0024, 0.0021], ["Ga", 0.1671, 0.3353, 0.9994], ["Ga", 0.3363, 0.6706, 0.0006], ["Ga", 0.3346, 0.1721, 0.997], ["Ga", 0.5005, 0.5037, 0.9978], ["Ga", 0.6674, 0.8342, 0.0008], ["Ga", 0.5034, 0.005, 0.0006], ["Ga", 0.6678, 0.3393, 0.0], ["Ga", 0.8364, 0.6669, 0.001], ["Ga", 0.8343, 0.1717, 0.0008], ["N", 0.1661, 0.665, 0.0133], ["N", 0.3361, 0.0062, 0.014], ["N", 0.1689, 0.1693, 0.0139], ["N", 0.3346, 0.5032, 0.0133], ["N", 0.5024, 0.8375, 0.0148], ["N", 0.5008, 0.3381, 0.0129], ["N", 0.67, 0.6673, 0.0136], ["N", 0.8349, 0.0025, 0.0138], ["N", 0.6672, 0.172, 0.014], ["N", 0.8379, 0.5017, 0.0139], ["N", 0.0009, 0.834, 0.0149], ["N", 0.0014, 0.3356, 0.0146], ["Ga", 0.1662, 0.6651, 0.0562], ["Ga", 0.3346, 0.0024, 0.0562], ["Ga", 0.168, 0.1677, 0.056], ["Ga", 0.3336, 0.5001, 0.0557], ["Ga", 0.5003, 0.8341, 0.0566], ["Ga", 0.4996, 0.3339, 0.0554], ["Ga", 0.6665, 0.666, 0.056], ["Ga", 0.8333, 0.0004, 0.0563], ["Ga", 0.6666, 0.1675, 0.0563], ["Ga", 0.8342, 0.4998, 0.0562], ["Ga", 0.9995, 0.8332, 0.0571], ["Ga", 0.0006, 0.3339, 0.0563], ["N", 0.0, 0.5, 0.0702], ["N", 0.1667, 0.8333, 0.0702], ["N", 0.0, 0.0, 0.0702], ["N", 0.1667, 0.3333, 0.0702], ["N", 0.3333, 0.6667, 0.0702], ["N", 0.3333, 0.1667, 0.0702], ["N", 0.5, 0.5, 0.0702], ["N", 0.6667, 0.8333, 0.0702], ["N", 0.5, 0.0, 0.0702], ["N", 0.6667, 0.3333, 0.0702], ["N", 0.8333, 0.6667, 0.0702], ["N", 0.8333, 0.1667, 0.0702], ["Ga", 0.0, 0.5, 0.1126], ["Ga", 0.1667, 0.8333, 0.1126], ["Ga", 0.0, 0.0, 0.1126], ["Ga", 0.1667, 0.3333, 0.1126], ["Ga", 0.3333, 0.6667, 0.1126], ["Ga", 0.3333, 0.1667, 0.1126], ["Ga", 0.5, 0.5, 0.1126], ["Ga", 0.6667, 0.8333, 0.1126], ["Ga", 0.5, 0.0, 0.1126], ["Ga", 0.6667, 0.3333, 0.1126], ["Ga", 0.8333, 0.6667, 0.1126], ["Ga", 0.8333, 0.1667, 0.1126], ["N", 0.1667, 0.6667, 0.1265], ["N", 0.3333, 1.0, 0.1265], ["N", 0.1667, 0.1667, 0.1265], ["N", 0.3333, 0.5, 0.1265], ["N", 0.5, 0.8333, 0.1265], ["N", 0.5, 0.3333, 0.1265], ["N", 0.6667, 0.6667, 0.1265], ["N", 0.8333, 1.0, 0.1265], ["N", 0.6667, 0.1667, 0.1265], ["N", 0.8333, 0.5, 0.1265], ["N", 0.0, 0.8333, 0.1265], ["N", 1.0, 0.3333, 0.1265], ["Ga", 0.1667, 0.6667, 0.1689], ["Ga", 0.3333, 1.0, 0.1689], ["Ga", 0.1667, 0.1667, 0.1689], ["Ga", 0.3333, 0.5, 0.1689], ["Ga", 0.5, 0.8333, 0.1689], ["Ga", 0.5, 0.3333, 0.1689], ["Ga", 0.6667, 0.6667, 0.1689], ["Ga", 0.8333, 1.0, 0.1689], ["Ga", 0.6667, 0.1667, 0.1689], ["Ga", 0.8333, 0.5, 0.1689], ["Ga", 0.0, 0.8333, 0.1689], ["Ga", 1.0, 0.3333, 0.1689], ["N", 0.0, 0.5, 0.1828], ["N", 0.1667, 0.8333, 0.1828], ["N", 0.0, 0.0, 0.1828], ["N", 0.1667, 0.3333, 0.1828], ["N", 0.3333, 0.6667, 0.1828], ["N", 0.3333, 0.1667, 0.1828], ["N", 0.5, 0.5, 0.1828], ["N", 0.6667, 0.8333, 0.1828], ["N", 0.5, 0.0, 0.1828], ["N", 0.6667, 0.3333, 0.1828], ["N", 0.8333, 0.6667, 0.1828], ["N", 0.8333, 0.1667, 0.1828], ["Ga", 0.0, 0.5, 0.2253], ["Ga", 0.1667, 0.8333, 0.2253], ["Ga", 0.0, 0.0, 0.2253], ["Ga", 0.1667, 0.3333, 0.2253], ["Ga", 0.3333, 0.6667, 0.2253], ["Ga", 0.3333, 0.1667, 0.2253], ["Ga", 0.5, 0.5, 0.2253], ["Ga", 0.6667, 0.8333, 0.2253], ["Ga", 0.5, 0.0, 0.2253], ["Ga", 0.6667, 0.3333, 0.2253], ["Ga", 0.8333, 0.6667, 0.2253], ["Ga", 0.8333, 0.1667, 0.2253], ["N", 0.1667, 0.6667, 0.2391], ["N", 0.3333, 1.0, 0.2391], ["N", 0.1667, 0.1667, 0.2391], ["N", 0.3333, 0.5, 0.2391], ["N", 0.5, 0.8333, 0.2391], ["N", 0.5, 0.3333, 0.2391], ["N", 0.6667, 0.6667, 0.2391], ["N", 0.8333, 1.0, 0.2391], ["N", 0.6667, 0.1667, 0.2391], ["N", 0.8333, 0.5, 0.2391], ["N", 0.0, 0.8333, 0.2391], ["N", 1.0, 0.3333, 0.2391], ["H", 0.3333, 1.0, 0.2613], ["H", 0.1667, 0.1667, 0.2613], ["H", 0.3333, 0.5, 0.2613], ["H", 0.5, 0.8333, 0.2613], ["H", 0.6667, 0.6667, 0.2613], ["H", 0.6667, 0.1667, 0.2613], ["H", 0.8333, 0.5, 0.2613], ["H", 0.0, 0.8333, 0.2613], ["H", 1.0, 0.3333, 0.2613], ["O", 0.1399, 0.3228, 0.9607], ["O", 0.9978, 0.975, 0.9614], ["Al", 0.242, 0.3541, 0.8913], ["O", 0.3604, 0.8309, 0.6963], ["O", 0.6462, 0.6339, 0.7377], ["O", 0.3179, 0.5645, 0.8046], ["Al", 0.4856, 0.5885, 0.7185], ["O", 0.6567, 0.2001, 0.8546], ["O", 0.4278, 0.251, 0.8538], ["Al", 0.0939, 0.5208, 0.8769], ["O", 0.5003, 0.5311, 0.9584], ["O", 0.9567, 0.6848, 0.6952], ["Mg", 0.3239, 0.498, 0.6689], ["O", 0.3191, 0.209, 0.7491], ["O", 0.3289, 0.1959, 0.9582], ["O", 0.0762, 0.6718, 0.8823], ["O", 0.9424, 0.8109, 0.7424], ["Mg", 0.8538, 0.293, 0.8302], ["O", 0.5009, 0.7222, 0.9092], ["O", 0.0592, 0.1637, 0.7024], ["Mg", 0.1518, 0.1489, 0.6677], ["Al", 0.8852, 0.5848, 0.8706], ["O", 0.7808, 0.9589, 0.9053], ["O", 0.6739, 0.0279, 0.8034], ["Mg", 0.3267, 0.083, 0.7207], ["Al", 0.6255, 0.8505, 0.8871], ["O", 0.8238, 0.5029, 0.907], ["Al", 0.0471, 0.9174, 0.8265], ["O", 0.6435, 0.3625, 0.7469], ["Mg", 0.6758, 0.0255, 0.8448], ["O", 0.6866, 0.1479, 0.7465], ["O", 0.5294, 0.9303, 0.8747], ["O", 0.5622, 0.235, 0.9079], ["Mg", 0.8344, 0.001, 0.9462], ["O", 0.9749, 0.4635, 0.9572], ["Al", 0.8077, 0.9689, 0.6665], ["Al", 0.002, 0.3213, 0.9394], ["O", 0.3311, 0.1638, 0.651], ["Al", 0.64, 0.5848, 0.7747], ["Mg", 0.0431, 0.1823, 0.8345], ["O", 0.8092, 0.6002, 0.7798], ["O", 0.2044, 0.0847, 0.818], ["Mg", 0.3646, 0.7567, 0.8875], ["O", 0.1648, 0.3273, 0.6495], ["O", 0.5095, 0.5553, 0.8468], ["O", 0.4764, 0.1387, 0.7875], ["Mg", 0.9595, 0.9901, 0.7241], ["O", 0.6305, 0.7195, 0.7927], ["Al", 0.5136, 0.4244, 0.868], ["Al", 0.9959, 0.8296, 0.6685], ["Mg", 0.8258, 0.4928, 0.6706], ["Mg", 0.1048, 0.8018, 0.7249], ["O", 0.2652, 0.6021, 0.8619], ["O", 0.1568, 0.9654, 0.6941], ["O", 0.894, 0.7352, 0.8535], ["O", 0.8784, 0.1559, 0.857], ["O", 0.9825, 0.9814, 0.649], ["Al", 0.8718, 0.1433, 0.8942], ["Al", 0.0859, 0.4915, 0.7312], ["O", 0.299, 0.8494, 0.9128], ["O", 0.6582, 0.3279, 0.6485], ["O", 0.6754, 0.8234, 0.6452], ["Mg", 0.6677, 0.9725, 0.7304], ["O", 0.8385, 0.1388, 0.6496], ["Mg", 0.4546, 0.7062, 0.7799], ["Mg", 0.218, 0.2958, 0.727], ["Al", 0.9432, 0.7767, 0.78], ["O", 0.3813, 0.4185, 0.7029], ["O", 0.899, 0.877, 0.8036], ["O", 0.1221, 0.4202, 0.9043], ["O", 0.4273, 0.4305, 0.8999], ["Mg", 0.508, 0.3452, 0.6729], ["Mg", 0.703, 0.7032, 0.8333], ["O", 0.6825, 0.3627, 0.9596], ["O", 0.5269, 0.6873, 0.6863], ["O", 0.987, 0.2673, 0.8034], ["Mg", 0.7677, 0.9272, 0.7886], ["O", 0.8317, 0.6897, 0.6465], ["Mg", 0.5876, 0.2932, 0.8257], ["Mg", 0.9915, 0.3265, 0.6723], ["Mg", 0.9053, 0.2263, 0.7618], ["Mg", 0.1529, 0.1587, 0.9382], ["O", 0.6889, 0.4556, 0.8622], ["O", 0.4913, 0.0077, 0.9603], ["Al", 0.6713, 0.2601, 0.7207], ["O", 0.1753, 0.842, 0.9626], ["Mg", 0.4704, 0.0881, 0.8766], ["O", 0.1606, 0.6679, 0.7397], ["Mg", 0.3232, 0.9803, 0.6672], ["O", 0.1428, 0.8184, 0.6488], ["O", 0.5106, 0.1787, 0.6998], ["O", 0.9206, 0.4221, 0.7504], ["O", 0.4968, 0.8912, 0.7597], ["O", 0.9893, 0.1676, 0.9217], ["Al", 0.4919, 0.8277, 0.6722], ["O", 0.0962, 0.8269, 0.7992], ["O", 0.5069, 0.5065, 0.6465], ["O", 0.1187, 0.3671, 0.7493], ["O", 0.7115, 0.8515, 0.8557], ["O", 0.7535, 0.3384, 0.8019], ["Al", 0.4794, 0.2826, 0.7672], ["O", 0.8009, 0.3122, 0.694], ["Al", 0.3369, 0.8565, 0.9488], ["O", 0.2146, 0.1843, 0.8964], ["O", 0.3638, 0.7128, 0.9604], ["O", 0.8403, 0.0202, 0.7512], ["Al", 0.5797, 0.062, 0.7774], ["O", 0.3407, 0.6773, 0.6491], ["Mg", 0.6536, 0.1789, 0.9402], ["O", 0.9891, 0.4943, 0.6488], ["Al", 0.1612, 0.8476, 0.8927], ["O", 0.8396, 0.847, 0.6922], ["Al", 0.7232, 0.3254, 0.8859], ["O", 0.8258, 0.1702, 0.9612], ["O", 0.1348, 0.4897, 0.6948], ["Al", 0.3395, 0.5236, 0.8397], ["O", 0.882, 0.6671, 0.9605], ["O", 0.8088, 0.2496, 0.9088], ["Al", 0.2413, 0.1268, 0.859], ["Al", 0.3409, 0.7958, 0.7355], ["O", 0.0405, 0.0225, 0.856], ["O", 0.4939, 0.9781, 0.6489], ["Al", 0.6548, 0.6582, 0.6633], ["O", 0.6841, 0.5488, 0.6893], ["Al", 0.8421, 0.5007, 0.9442], ["O", 0.9258, 0.4442, 0.8599], ["Mg", 0.8963, 0.8858, 0.8801], ["O", 0.2625, 0.9788, 0.8683], ["O", 0.6637, 0.8295, 0.961], ["Mg", 0.2649, 0.0044, 0.7853], ["Mg", 0.1525, 0.4232, 0.7885], ["Al", 0.5076, 0.6866, 0.9458], ["O", 0.2197, 0.347, 0.8521], ["Mg", 0.478, 0.3373, 0.9326], ["Al", 0.8044, 0.6886, 0.7139], ["O", 0.0275, 0.8608, 0.9111], ["O", 0.6656, 0.971, 0.6885], ["Mg", 0.1605, 0.6501, 0.6697], ["O", 0.3964, 0.65, 0.7396], ["Mg", 0.6638, 0.1552, 0.6673], ["Al", 0.7962, 0.435, 0.771], ["O", 0.5273, 0.4228, 0.7901], ["O", 0.2851, 0.9294, 0.7458], ["Al", 0.0189, 0.834, 0.9482]]}, "definitions": "The barrier for holes is the channel's valence edge less the insulator's, and that for electrons is the insulator's conduction edge less the channel's. By our own rule, the glass's valence edge passes over one filled level for every 20 anions, which in oxides usually puts it 0.2 to 0.7 eV under the highest, and with nitrogen can put it further. Its conduction edge passes over up to as many empty levels that are spread over fewer than ten atoms.", "run_times": ["r²SCAN and HSE06 on the channel's crystal (4 atoms): 11 s on 16 vCPUs (Intel Xeon).", "melt, quench and vibrations of the glass with PET-MAD, 6 runs (126 atoms): 1,269 to 2,663 s each on 4 vCPUs (AMD EPYC, Intel Xeon).", "r²SCAN relaxation of the glass in the DFT code, 6 runs (126 atoms): 90 to 244 s each on 16 vCPUs (AMD EPYC, Intel Xeon).", "levels of the glass in the DFT code, once with HSE06 and twice with dielectric-dependent PBE0, 6 runs (126 atoms): 185 to 324 s each on 16 vCPUs (AMD EPYC).", "melt and quench of the insulator on the channel with PET-MAD, 10 runs (312 atoms): 692 to 1,332 s each on 16 vCPUs (AMD EPYC, Intel Xeon).", "r²SCAN relaxation of the stack in the DFT code, 10 runs (402 atoms): 285 to 746 s each on 16 vCPUs (AMD EPYC, Intel Xeon)."]}